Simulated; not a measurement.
{"formula": "Zr6MnSe2", "space_group": "P-62m", "property": "magnetocrystalline anisotropy and orbital moments", "method": {"name": "r²SCAN with spin–orbit coupling, in the projected form, by second variation, summed by tetrahedra", "program": "dft", "known_error": "On 20 ferromagnetic metals in our tests, given their measured structures and orders, it had the measured easy direction for 16 and the anisotropy constant within a factor of two for 10, but another order can reverse its sign. r²SCAN has no unique form for spins that can tilt. On 60 random magnets with small cells, in the DFT code but with smearing, older PAW data and coarser k-meshes, the spin–orbit part in its multicollinear form, which we trust less, differed from the projected form's by a median of 21%, and had the other sign for 6. In the projected form, second variation came within 10% of self-consistent runs for 56 of the 58 of those that had both."}, "notes": ["The anisotropy is for 0 K, and includes the dipolar energy. We haven't tested the orbital moments against measurements.", "An element's sites are numbered as they come in the structure.", "The remaining notes are on the crystal's structure and ground state.", "r²SCAN can give a metal moments that are too large, or that the real one lacks, and can choose the wrong order."], "values": {"anisotropy_constant_MJ_per_m3": -0.22, "anisotropy_energy_meV_per_magnetic_atom": -0.24, "easy_plane_at_right_angles_to": "c", "direction_is_clear_of_the_k_point_error": true, "spin_magnetisation_T": 0.13, "orbital_moments_μB": {"spins along c": {"Zr2": -0.01, "Mn": 0.003}, "spins along a": {"Zr2": -0.005, "Mn": 0.001}}}, "structure": {"cell": {"a": 7.495, "c": 3.649}, "sites": [["Zr", "3f", 0.4174, 0, 0], ["Zr", "3g", 0.7523, 0, 0.5], ["Mn", "1a", 0, 0, 0], ["Se", "2d", "1/3", "2/3", 0.5]], "relaxed_in": "r²SCAN", "starting_structure": "a calculated one from the Alexandria database"}, "ground_state": {"method": "r²SCAN", "program": "dft", "energy_above_hull_meV_per_atom": 46, "magnetic_order": "ferromagnetic"}, "notes_on_the_results": {"notes": ["Spin–orbit coupling is added to the collinear state by second variation. In r²SCAN the spin moments within atomic spheres are Zr1 0.04, Zr2 −0.12, Mn 2.48 μB.", "The spins lie in the plane at right angles to c. Along c they cost 0.239 meV per magnetic atom more, so K = −0.216 MJ/m³, to within about 0.035 from the k-points and how they are summed.", "In meV per magnetic atom, the energy along a less that along c is made of −0.181 from spin–orbit coupling in second variation with smearing, −0.062 from removing the smearing and +0.004 from the dipolar fields between the atoms (without a sample's shape). Half the change in each element's spin–orbit energy is Zr −0.111, Mn −0.056, Se −0.008. That splits what two elements cause together equally between them, and would add up to the first part if second order were exact.", "Orbital moments are means over a site's atoms, projected on orthogonalised (Löwdin) atomic orbitals, in second variation, and positive where parallel to the atom's spin.", "The anisotropy field 2|K|/M would be 4.1 T, but no field, magnetic hardness or energy product is given as a value where μ₀M is under 0.2 T.", "The dipolar part is summed over the spin density of the run without spin–orbit coupling. It leaves out each atom's field on itself, taking an atom to be all the points that lie nearest to it. With touching spheres as the atoms, it would be −0.001 meV per magnetic atom, in place of +0.004.", "In its projected form, r²SCAN sees the spin density only along the direction that is being tested, so a tilt of the spins away from that direction has no exchange field.", "The finest k-mesh has 2,000 points. The directions' energies are summed on it by tetrahedra, which have no smearing but converge more slowly with the k-mesh. The density, the spin and orbital moments and the elements' shares have a Gaussian smearing of 0.1 eV. The PAW data and the cutoff, of 528 eV, are the defaults of the DFT code."]}, "run_times": {"this_property": ["r²SCAN single point (9 atoms, 250 k-points, spin-polarised): 58 s on 4 vCPUs (Intel Xeon).", "NumPy and SciPy, dipolar sum over the spin density: 12 s on 4 vCPUs (Intel Xeon).", "r²SCAN single point with force-theorem magnetic anisotropy, continued from the converged state (9 atoms, 250 k-points, 2,000-point k-mesh for the non-self-consistent bands, spin-polarised): 8.4 min on 4 vCPUs (Intel Xeon).", "Together these used 38 vCPU-minutes."]}}